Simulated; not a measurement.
{"material": "amorphous SiO₂/largely crystalline HfO₂ with an oxide layer of 75% Ti and 25% Lu", "family": "dipole layers between amorphous silica and largely crystalline hafnia", "design": {"dopant": "Ti", "codopant": "Lu", "share": 25}, "added_cations_1e14_per_cm2": {"Lu": 1.81, "Ti": 5.44}, "method": "Learned potentials made this structure. NEP89 quenched the two films, and PET-MAD relaxed them, and then, with every mass set to 25 u, melted the middle of the stack at 5000 K, held it at 3200 K for 4.5 ps, cooled it to 1400 K in 9 ps and then to 100 K, and relaxed it. r²SCAN at 500 eV (PAW, Γ point, dipole correction) then relaxed it for up to 12 steps, towards 0.12 eV/Å. Atoms tagged 0 stayed where the potentials put them, and those tagged 2 moved as one body. The undoped stacks' and crystalline oxides' values were calculated beforehand in the DFT code, with the same PAW files. A threshold shift is the vacuum step of a blank, which is the same stack with a layer of HfO₂, less this stack's.", "check_against_measurements": "This method missed its check: for six elements, differences between mean shifts were 0.32 V off, where 0.25 was allowed and predicting no change gives 0.44. That supports a large change's direction, and not its size. The other quantities are unchecked. No measured shift was compared for Lu. Measured with Ti alone, in other stacks: about +0.25 V for 1 nm of its oxide (Maeng et al., Applied Physics Letters 96, 082905, 2010).", "limits": "There is no silicon channel, gate metal or fixed charge, and the layer was put at the interface by hand. The potentials have no explicit long-range electrostatics. PET-MAD's energies favour large dipoles more than r²SCAN's do, so it probably exaggerates differences between layers. The slab's free faces can set its gap. The melt's height is fixed by an assumed volume for each oxide, which the added thickness mostly repeats.", "note": "This is one small glass. Its step scatters from glass to glass by 0.6 to 1.2 V, depending on the layer, so only the mean of many is a prediction. A state's shares are as the DFT code divides it among the atoms, and another division would give other shares.", "zero_of_the_shifts": "The blank only adds HfO₂ to HfO₂, which should shift nothing, yet its vacuum step lies 0.26 ± 0.05 V from that of the stack with no layer, for an unknown cause. So the zero of these shifts is unsure by about that much, and those from the blank were mostly more negative than the measured ones. This layer's mean shift is negative from the blank and positive from the stack with no layer, so the calculation doesn't show which way it moves a threshold.", "threshold_shift_of_all_cells_V": {"mean": -0.099, "standard_error": 0.064, "cells": 126, "mean_from_the_stack_with_no_layer": 0.167}, "r2SCAN": {"vacuum_step_hafnia_less_silica_eV": -1.357, "slab_gap_eV": 3.125, "highest_filled_state_shares": {"O": 0.92, "Si": 0.02, "Hf": 0.01, "Lu": 0.04, "Ti": 0.01}, "lowest_empty_state_shares": {"O": 0.22, "Si": 0.01, "Hf": 0.01, "Lu": 0.0, "Ti": 0.76}, "threshold_shift_V": -0.187, "largest_force_left_eV_per_angstrom": 0.119, "dopants": {"Lu": {"effective_coordination_number": 5.23, "oxygen_bond_angstrom": 2.205, "share_of_its_oxygens_on_Si": 0.5, "share_of_its_oxygens_on_Hf": 0.7}, "Ti": {"effective_coordination_number": 4.42, "oxygen_bond_angstrom": 1.878, "share_of_its_oxygens_on_Si": 0.48, "share_of_its_oxygens_on_Hf": 0.39}}, "Si_O_Si_bridges": 37, "oxygens_on_one_Si": 22, "O_O_bonds": 0}, "structure_from_the_learned_potentials": {"cell_angstrom": [10.5, 10.5, 29.0], "elements": "O Si Si Si O O O Si O O O O O O O Si O O Si Si O O Si O O Si O O Si O Si O Si O Si O O O Si O O O O O Si Si O O O Si O O O O Si O O Si O O O O O Si O Si O Si Si Si O O O O O Hf O Hf O O Hf Hf Hf Hf Hf O O O Hf O O O O Hf O Hf O O O O O O O O O O O O O Hf O Hf Hf O Hf Hf O O O O Hf Hf O O O Hf O O Hf O Hf Hf Hf O O O Hf O O O O Hf O O O O O Lu Lu O Ti Ti Ti O O Ti O O O O O O O O Ti Ti O", "tags": "11101010011010101100010010001110100001111110111101101010100001010011101011112111111121212122222122121222122212212221111121112221112222112212212111111111111111111111111", "positions_angstrom": [[6.645, 5.498, 11.707], [6.133, 9.588, 10.344], [3.11, 8.49, 10.575], [6.634, 8.382, 7.527], [6.678, 3.577, 16.737], [3.826, 2.789, 8.842], [8.398, 1.684, 12.278], [9.465, 2.589, 8.295], [0.504, 2.255, 7.831], [6.788, 8.722, 11.508], [3.377, 6.921, 11.032], [0.215, 10.23, 7.788], [6.55, 9.653, 13.876], [9.564, 5.928, 6.107], [4.509, 9.314, 10.308], [0.152, 10.073, 6.153], [7.103, 3.185, 10.71], [4.711, 4.071, 10.93], [8.408, 1.641, 5.858], [4.251, 2.934, 7.302], [5.741, 6.997, 7.529], [2.179, 9.194, 11.667], [5.97, 5.375, 7.45], [7.142, 5.053, 6.386], [3.914, 6.899, 17.039], [5.689, 0.572, 6.12], [8.088, 7.968, 6.984], [10.138, 7.206, 8.418], [1.226, 1.754, 11.495], [1.887, 5.377, 12.719], [6.22, 4.482, 10.503], [8.391, 1.663, 7.493], [3.408, 3.386, 10.29], [6.766, 9.087, 8.969], [2.854, 0.858, 6.166], [1.548, 0.157, 5.494], [4.211, 0.313, 5.45], [1.143, 1.011, 10.034], [0.587, 7.758, 9.582], [6.811, 1.216, 18.154], [2.336, 4.581, 10.167], [6.911, 9.055, 16.355], [2.767, 2.356, 11.417], [4.683, 4.481, 7.003], [5.713, 9.393, 15.253], [5.451, 1.803, 18.822], [1.953, 2.091, 14.735], [9.127, 2.029, 9.792], [3.076, 2.492, 6.241], [6.512, 2.78, 15.274], [0.772, 6.515, 10.618], [6.43, 4.784, 8.886], [10.246, 8.877, 10.398], [9.149, 4.119, 7.898], [3.561, 7.16, 15.45], [2.651, 0.53, 7.776], [2.003, 7.328, 15.147], [9.586, 7.378, 6.884], [9.504, 0.503, 5.459], [8.792, 3.213, 5.459], [6.974, 1.133, 5.269], [6.707, 0.627, 10.472], [6.045, 9.573, 6.614], [7.823, 1.773, 10.758], [5.433, 1.809, 7.156], [8.686, 4.574, 6.404], [9.031, 9.563, 12.744], [7.583, 8.885, 12.906], [2.137, 5.852, 11.171], [1.196, 0.878, 8.41], [7.309, 3.582, 14.035], [10.424, 8.464, 5.987], [3.708, 9.068, 18.969], [0.237, 2.929, 12.029], [1.687, 2.448, 20.111], [8.174, 0.135, 16.829], [10.305, 1.263, 21.916], [0.192, 3.461, 16.473], [9.388, 7.128, 19.787], [1.768, 5.419, 19.353], [0.453, 8.438, 15.958], [2.511, 3.622, 18.629], [0.04, 8.668, 19.151], [8.049, 3.213, 18.386], [6.805, 5.042, 23.304], [7.756, 7.331, 13.396], [5.056, 8.994, 23.669], [8.835, 2.244, 20.009], [5.056, 7.626, 22.198], [0.679, 4.639, 14.84], [3.3, 3.792, 21.718], [6.804, 6.51, 21.91], [10.308, 3.792, 21.721], [10.304, 5.041, 23.307], [3.302, 1.263, 21.913], [8.224, 6.557, 16.631], [5.052, 3.745, 23.669], [1.557, 8.991, 23.67], [9.478, 10.328, 18.596], [10.304, 6.511, 21.914], [4.783, 0.088, 15.738], [1.557, 3.744, 23.681], [1.554, 0.934, 23.731], [8.554, 0.937, 23.73], [0.4, 7.748, 13.106], [8.551, 6.189, 23.728], [6.812, 3.79, 21.721], [5.056, 0.935, 23.723], [6.091, 3.244, 19.364], [5.055, 2.376, 22.197], [6.812, 9.039, 21.715], [0.08, 1.505, 19.119], [1.554, 7.626, 22.195], [1.553, 6.188, 23.728], [8.555, 7.628, 22.196], [10.206, 5.277, 19.981], [4.783, 0.949, 20.026], [4.94, 6.928, 20.097], [1.622, 7.748, 20.177], [1.409, 10.404, 19.662], [10.305, 10.288, 23.301], [3.164, 7.014, 18.966], [2.26, 4.079, 16.684], [4.042, 5.663, 14.928], [3.306, 6.512, 21.914], [6.807, 10.291, 23.3], [10.307, 9.04, 21.714], [1.35, 1.89, 17.504], [6.12, 5.317, 19.75], [8.21, 4.858, 19.659], [1.554, 2.379, 22.205], [8.557, 2.38, 22.202], [3.304, 10.287, 23.3], [8.56, 3.746, 23.679], [9.339, 8.127, 17.321], [0.055, 3.766, 18.612], [3.304, 5.04, 23.305], [6.808, 1.262, 21.91], [4.102, 2.206, 17.969], [5.056, 6.188, 23.731], [8.558, 8.994, 23.671], [5.211, 5.071, 16.567], [3.304, 9.039, 21.713], [4.284, 4.9, 18.577], [9.269, 2.014, 17.294], [9.767, 6.839, 15.219], [0.846, 0.586, 12.66], [2.708, 4.094, 14.364], [3.183, 1.191, 16.256], [6.743, 5.91, 15.311], [3.216, 10.248, 20.102], [0.288, 9.209, 12.08], [9.2, 3.02, 13.182], [7.214, 1.349, 15.478], [1.726, 10.127, 15.435], [0.169, 6.047, 13.754], [4.87, 3.162, 15.191], [1.368, 8.147, 17.703], [9.171, 5.04, 13.068], [9.076, 4.782, 16.92], [9.884, 2.339, 14.726], [2.105, 8.315, 9.242], [6.607, 5.986, 17.912], [9.767, 10.21, 15.553], [7.359, 5.595, 13.404], [0.63, 0.779, 14.566], [4.664, 8.18, 14.889]]}, "structure_after_r2SCAN": {"cell_angstrom": [10.5, 10.5, 29.0], "elements": "O Si Si Si O O O Si O O O O O O O Si O O Si Si O O Si O O Si O O Si O Si O Si O Si O O O Si O O O O O Si Si O O O Si O O O O Si O O Si O O O O O Si O Si O Si Si Si O O O O O Hf O Hf O O Hf Hf Hf Hf Hf O O O Hf O O O O Hf O Hf O O O O O O O O O O O O O Hf O Hf Hf O Hf Hf O O O O Hf Hf O O O Hf O O Hf O Hf Hf Hf O O O Hf O O O O Hf O O O O O Lu Lu O Ti Ti Ti O O Ti O O O O O O O O Ti Ti O", "tags": "11101010011010101100010010001110100001111110111101101010100001010011101011112111111121212122222122121222122212212221111121112221112222112212212111111111111111111111111", "positions_angstrom": [[6.837, 5.562, 11.671], [6.173, 9.682, 10.315], [3.205, 8.621, 10.376], [6.634, 8.382, 7.527], [7.174, 3.635, 16.592], [3.826, 2.789, 8.842], [8.585, 1.753, 12.28], [9.465, 2.589, 8.295], [0.504, 2.255, 7.831], [6.738, 8.801, 11.52], [3.569, 7.064, 10.793], [0.215, 10.23, 7.788], [6.916, 9.859, 13.837], [9.564, 5.928, 6.107], [4.55, 9.518, 10.166], [0.152, 10.073, 6.153], [7.204, 3.226, 10.73], [4.822, 4.128, 10.954], [8.408, 1.641, 5.858], [4.251, 2.934, 7.302], [5.741, 6.997, 7.529], [2.3, 9.294, 11.496], [5.97, 5.375, 7.45], [7.142, 5.053, 6.386], [4.464, 6.931, 16.875], [5.689, 0.572, 6.12], [8.088, 7.968, 6.984], [10.138, 7.206, 8.418], [1.359, 1.864, 11.414], [2.217, 5.542, 12.563], [6.336, 4.529, 10.515], [8.391, 1.663, 7.493], [3.524, 3.478, 10.258], [6.766, 9.087, 8.969], [2.854, 0.858, 6.166], [1.548, 0.157, 5.494], [4.211, 0.313, 5.45], [1.224, 1.038, 10.018], [0.661, 7.817, 9.5], [7.437, 1.316, 17.991], [2.517, 4.709, 10.026], [7.491, 9.087, 16.237], [2.886, 2.46, 11.369], [4.683, 4.481, 7.003], [6.215, 9.48, 15.25], [6.054, 1.9, 18.612], [2.412, 2.287, 14.516], [9.192, 2.03, 9.786], [3.076, 2.492, 6.241], [6.975, 2.796, 15.163], [0.926, 6.618, 10.584], [6.43, 4.784, 8.886], [10.366, 8.948, 10.318], [9.149, 4.119, 7.898], [4.115, 7.219, 15.291], [2.651, 0.53, 7.776], [2.572, 7.398, 14.951], [9.586, 7.378, 6.884], [9.504, 0.503, 5.459], [8.792, 3.213, 5.459], [6.974, 1.133, 5.269], [6.809, 0.684, 10.485], [6.045, 9.573, 6.614], [7.928, 1.816, 10.796], [5.433, 1.809, 7.156], [8.686, 4.574, 6.404], [9.176, 9.68, 12.482], [7.757, 9.004, 12.767], [2.358, 5.99, 11.006], [1.196, 0.878, 8.41], [7.683, 3.684, 13.936], [10.424, 8.464, 5.987], [4.364, 9.12, 18.725], [0.377, 3.07, 11.836], [2.343, 2.56, 19.892], [8.76, 0.195, 16.709], [11.006, 1.39, 21.69], [0.723, 3.607, 16.293], [10.038, 7.25, 19.596], [2.388, 5.538, 19.192], [1.018, 8.537, 15.711], [3.098, 3.751, 18.42], [0.685, 8.789, 18.929], [8.64, 3.314, 18.199], [7.506, 5.169, 23.079], [8.044, 7.466, 13.254], [5.757, 9.121, 23.444], [9.496, 2.381, 19.808], [5.757, 7.753, 21.973], [1.11, 4.812, 14.674], [4.001, 3.919, 21.493], [7.506, 6.637, 21.684], [11.009, 3.919, 21.496], [11.005, 5.168, 23.082], [4.004, 1.39, 21.688], [8.759, 6.713, 16.52], [5.753, 3.872, 23.444], [2.258, 9.118, 23.445], [10.096, 10.453, 18.439], [11.005, 6.638, 21.689], [5.316, 0.11, 15.906], [2.258, 3.871, 23.456], [2.255, 1.061, 23.506], [9.256, 1.064, 23.504], [0.699, 7.978, 13.149], [9.252, 6.316, 23.503], [7.513, 3.917, 21.496], [5.757, 1.062, 23.498], [6.687, 3.316, 19.219], [5.756, 2.503, 21.972], [7.513, 9.166, 21.49], [0.721, 1.615, 18.912], [2.255, 7.753, 21.97], [2.254, 6.314, 23.503], [9.256, 7.755, 21.971], [10.842, 5.39, 19.783], [5.422, 0.977, 19.774], [5.635, 7.046, 19.902], [2.301, 7.895, 19.953], [2.06, 10.511, 19.418], [11.006, 10.415, 23.076], [3.833, 7.084, 18.825], [2.834, 4.228, 16.461], [4.632, 5.735, 14.746], [4.007, 6.639, 21.688], [7.508, 10.418, 23.075], [11.008, 9.167, 21.489], [1.955, 2.012, 17.276], [6.77, 5.395, 19.62], [8.844, 4.967, 19.469], [2.255, 2.506, 21.98], [9.258, 2.507, 21.977], [4.005, 10.414, 23.075], [9.261, 3.873, 23.454], [9.905, 8.296, 17.135], [0.715, 3.893, 18.403], [4.005, 5.167, 23.08], [7.509, 1.389, 21.685], [4.702, 2.356, 17.791], [5.757, 6.315, 23.506], [9.259, 9.121, 23.446], [5.754, 5.149, 16.451], [4.005, 9.166, 21.488], [4.873, 5.009, 18.458], [9.869, 2.118, 17.128], [10.234, 6.916, 15.102], [1.054, 0.715, 12.584], [3.139, 4.293, 14.182], [3.784, 1.44, 16.001], [7.262, 6.011, 15.22], [3.868, 10.307, 19.841], [0.455, 9.343, 11.984], [9.465, 3.097, 13.117], [7.76, 1.416, 15.36], [2.278, 10.266, 15.226], [0.504, 6.155, 13.562], [5.324, 3.081, 15.064], [1.935, 8.264, 17.451], [9.488, 5.16, 12.965], [9.601, 4.883, 16.781], [10.33, 2.49, 14.588], [2.162, 8.376, 9.079], [7.179, 6.044, 17.771], [10.298, 10.313, 15.357], [7.688, 5.723, 13.313], [1.121, 0.928, 14.469], [5.202, 8.275, 14.796]]}, "run_times": ["melt and quench of 2 cells with the learned potential PET-MAD, 64 runs (167 atoms): 2,076 to 5,847 s each on 4 vCPUs (AMD EPYC, Intel Xeon).", "r²SCAN relaxation, 128 runs (167 atoms): 122 to 1,165 s each on 16 vCPUs (AMD EPYC, Intel Xeon).", "HSE06 single point, 4 runs (167 atoms): 754 to 1,381 s each on 16 vCPUs (Intel Xeon)."]}